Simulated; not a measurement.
{"formula": "CrF3", "space_group": "R-3c", "property": "effective masses", "method": {"name": "r²SCAN+U without spin–orbit coupling or phonons, as the bare bands' conductivity masses, averaged over each edge's carriers at 300 K", "program": "The DFT code and BoltzTraP2 26.3.1"}, "notes": ["A carrier's mass is the harmonic mean over directions.", "The distance to the next band is the least at one k-point, among the states within 0.1 eV of the edge.", "The moments are held in their order, which a real crystal may have lost at 300 K. Another order, even of nearly the same energy, can halve or double a heavy mass.", "These masses can depend strongly on the U, and with the same U two codes differed by a quarter in one of our tests. Real carriers in such a crystal may hop as small polarons, which are left out.", "Coordinates of k are in the reciprocal axes of the conventional cell.", "The remaining notes are on the crystal's structure and ground state.", "In our tests on five chlorides and bromides, the gap in r²SCAN with a U was up to 1.5 eV too narrow. We have tested no fluoride, whose gap may be several eV too narrow.", "r²SCAN+U can choose the wrong magnetic order, or give one to a crystal that really has none."], "caution": "Some of these results are doubtful; see the notes after them.", "values": {"electron_mass_mₑ": 1.8, "electron_masses_by_direction_mₑ": {"in the ab plane": 1.9, "along c": 1.6}, "electron_density_of_states_mass_mₑ": 11, "effective_density_of_conduction_states_at_300_K_per_cm3": 8.8e+20, "conduction_bottom_at": "zone-boundary point k = (0, 0.5, 1)", "distance_to_the_next_conduction_band_of_its_spin_eV": 0.0, "hole_mass_mₑ": 14, "hole_masses_by_direction_mₑ": {"in the ab plane": 16, "along c": 10}, "hole_density_of_states_mass_mₑ": 29, "effective_density_of_valence_states_at_300_K_per_cm3": 3.9e+21, "valence_top_at": "zone-boundary point k = (0, 0.5, 1)", "distance_to_the_next_valence_band_of_its_spin_eV": 0.0}, "structure": {"cell": {"a": 4.918, "c": 13.295}, "sites": [["Cr", "6b", 0, 0, 0], ["F", "18e", 0.3688, 0, 0.25]], "relaxed_in": "r²SCAN+U (U = 1 eV on Cr)", "starting_structure": "a measured one from the Crystallography Open Database"}, "ground_state": {"method": "r²SCAN+U", "program": "dft", "energy_above_hull_meV_per_atom": 0, "magnetic_order": "antiferromagnetic"}, "notes_on_the_results": {"notes": ["The remaining notes are on the crystal's structure and ground state.", "In rougher runs, whose k-points may differ, another magnetic order has nearly the lowest one's energy, and a gap in r²SCAN+U that is about 0.5 eV narrower."], "on_the_method": {"known_error": "We have no test on magnets or on bands as narrow as its holes', whose masses depend strongly on the functional and the U, and whose real carriers often hop as small polarons."}}, "run_times": {"this_property": ["r²SCAN+U single point with band energies, 5 runs (8 atoms, 432 k-points, spin-polarised): from 7 s (bands at 320 k-points) to 22 s (bands at 298 k-points) on 16 vCPUs, summing to 69 s.", "r²SCAN+U single point with band energies (8 atoms, 432 k-points, bands at 2 k-points, spin-polarised): 28 s on 4 vCPUs (Intel Xeon).", "BoltzTraP2, band interpolation and Boltzmann transport (8 atoms, 10 bands, 653 irreducible k-points): 21 s on 4 vCPUs (AMD EPYC).", "Together these used 22 vCPU-minutes."]}}